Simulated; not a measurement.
{"formula": "V3O2F5", "space_group": "Immm", "property": "lattice thermal conductivity", "of": {"temperature_K": 600}, "method": {"name": "the phonons' Boltzmann equation with three-phonon, four-phonon and isotope scattering but none by spins, and wave-like tunnelling between branches, on forces from r²SCAN+U", "program": "The DFT code, phono3py 4.13 and FourPhonon 1.3, with our own scripts for the force constants", "known_error": "In our test of r²SCAN near 300 K on 7 crystals with such strongly damped phonons, it was typically a factor of 1.4 from the measured value, and mostly too low. None of those was a metal or a magnet, or held hydrogen."}, "notes": ["The crystal is taken as perfectly ordered, and any mixing of its elements on one kind of site, as in a solid solution, would usually lower the conductivity, and greatly if their masses differ widely.", "The conductivity is a mean over directions, for the perfect lattice as it is at 0 K, whether or not that survives to this temperature.", "The force constants were fitted to the forces in 36 randomly displaced supercells, with Born charges found by perturbation theory with PBEsol+U, on the crystal as relaxed in that, with a U of 2.4 eV on V.", "The forces are those of the antiferromagnetic state that was calculated, at 0 K. Heat that the spins carry is left out, and so is their scattering of phonons. That scattering would lower the lattice's part, above all where the spins are disordered. In our test at 300 K, MnF₂, MnO and MnTe, and NiO and Fe₂O₃ with a U, came out at 0.7 to 1.4 times their measured conductivities, but Cr₂O₃ at 3.4 times.", "The strongest bonds set the cubic forces' share, which says little of a loosely held atom.", "The carriers' medians are weighted by the heat that each mode carries, and that of the free path needn't be the product of the other two. These medians follow whichever modes still carry the heat, so more scattering can raise them.", "The carriers' speed along a direction is only its part that way, and the figures that name no direction are of the mean.", "Branches are counted from the lowest at each wavevector.", "The phonons' mesh has 378 wavevectors, and a listed mode's share of the heat is that of all its equivalent wavevectors together. The modes nearest Γ also stand for the longer waves that the mesh misses, so their shares, and those of the lowest frequencies, depend on the mesh. The four-phonon rates are sampled at random, so the lifetime and share of a mode that is scattered mostly that way can be far off.", "Tunnelling between branches is in the conductivity, and is left out of the shares of the heat and of the medians.", "An element's sites are numbered in the order in which the structure lists them.", "The heat capacity and the diffusivity too are the vibrations' alone.", "Wavevectors q are in the reciprocal axes of the conventional cell.", "The remaining notes are on the crystal's structure and ground state.", "In our tests on five chlorides and bromides, the gap in r²SCAN with a U was up to 1.5 eV too narrow. We have tested no fluoride, whose gap may be several eV too narrow.", "r²SCAN+U can choose the wrong magnetic order, or give one to a crystal that really has none."], "caution": "Some of these results are doubtful; see the notes after them.", "structure": {"cell": {"a": 6.278, "b": 7.371, "c": 13.608}, "sites": [["V", "4i", 0, 0, 0.1155], ["V", "8k", 0.25, 0.25, 0.25], ["O", "8m", 0.2249, 0, 0.2088], ["F", "4e", 0.1931, 0, 0], ["F", "8l", 0, 0.219, 0.3338], ["F", "8l", 0, 0.2775, 0.149]], "relaxed_in": "r²SCAN+U (U = 1 eV on V)", "starting_structure": "a calculated one from the Alexandria database"}, "values": {"conductivity_W_per_m_K": 4.4, "conductivity_by_axis_W_per_m_K": {"a": 6.0, "b": 4.9, "c": 2.2}, "isotopically_pure_conductivity_W_per_m_K": 4.4, "conductivity_in_100_nm_grains_W_per_m_K": 3.2, "conductivity_by_axis_within_one_100_nm_grain_W_per_m_K": {"a": 4.3, "b": 3.7, "c": 1.6}, "frequency_below_which_heat_is_carried_in_100_nm_grains_cm-1": {"50%": 60, "90%": 272}, "percent_of_heat_by_the_lowest_three_branches_in_100_nm_grains": 67, "lattice_thermal_diffusivity_mm2_per_s": 1.8, "isochoric_heat_capacity_MJ_per_m3_K": 2.46, "heat_carriers": {"median_free_path_nm": 37, "median_speed_km_per_s": 3.1, "median_lifetime_ps": 9.6, "percent_of_heat_capacity_that_carries_half_the_heat": 0.75}, "heat_carriers_along_the_best_direction": {"median_speed_km_per_s": 2.8, "median_lifetime_ps": 9.2, "percent_of_heat_capacity_that_carries_half_the_heat": 0.47}, "heat_carriers_along_the_worst_direction": {"median_speed_km_per_s": 2.2, "median_lifetime_ps": 16, "percent_of_heat_capacity_that_carries_half_the_heat": 0.18}, "frequency_below_which_heat_is_carried_cm-1": {"50%": 52, "90%": 209}, "percent_of_heat_by_frequency_cm-1": {"0 to 50": 49, "50 to 100": 29, "100 to 150": 8, "150 to 200": 3, "200 to 250": 3, "250 to 300": 1, "300 to 350": 1, "350 to 400": 1, "over 400": 5}, "percent_of_heat_by_branch": {"1": 29, "2": 28, "3": 20, "4": 2, "5": 1, "6": 2, "7 to 60": 19}, "modes_that_carry_the_most_heat": [{"branch": 1, "at": "q = (1/9, 0, 1/3)", "equivalent_wavevectors": 4, "frequency_cm-1": 24, "speed_km_per_s": 3.1, "lifetime_ps": 47, "percent_of_heat": 2.8}, {"branch": 3, "at": "q = (1/9, 0, 0)", "equivalent_wavevectors": 2, "frequency_cm-1": 36, "speed_km_per_s": 5.8, "lifetime_ps": 30, "percent_of_heat": 2.7}, {"branch": 3, "at": "q = (1/9, 1/7, 1/3)", "equivalent_wavevectors": 8, "frequency_cm-1": 60, "speed_km_per_s": 5.3, "lifetime_ps": 9.2, "percent_of_heat": 2.7}, {"branch": 2, "at": "q = (1/9, 1/7, 1/3)", "equivalent_wavevectors": 8, "frequency_cm-1": 40, "speed_km_per_s": 3.9, "lifetime_ps": 15, "percent_of_heat": 2.5}, {"branch": 2, "at": "q = (1/9, 0, 0)", "equivalent_wavevectors": 2, "frequency_cm-1": 21, "speed_km_per_s": 3.5, "lifetime_ps": 70, "percent_of_heat": 2.3}, {"branch": 1, "at": "q = (0, 1/7, 1/3)", "equivalent_wavevectors": 4, "frequency_cm-1": 26, "speed_km_per_s": 3.3, "lifetime_ps": 34, "percent_of_heat": 2.3}, {"branch": 3, "at": "q = (1/9, 1/7, 0)", "equivalent_wavevectors": 4, "frequency_cm-1": 53, "speed_km_per_s": 5.7, "lifetime_ps": 12, "percent_of_heat": 2.1}, {"branch": 2, "at": "q = (0, 1/7, 0)", "equivalent_wavevectors": 2, "frequency_cm-1": 23, "speed_km_per_s": 3.5, "lifetime_ps": 53, "percent_of_heat": 2.0}], "heat_capacity_weighted_anharmonic_linewidth_percent_of_frequency": 4.4, "that_linewidth_without_four_phonon_scattering_percent": 2.7, "cubic_forces_at_classical_thermal_displacements_percent_of_harmonic": 24, "four_phonon_percent_of_heat_carrying_phonons_scattering": 20, "tunnelling_percent_of_conductivity": 11}, "ground_state": {"method": "r²SCAN+U", "program": "dft", "energy_above_hull_meV_per_atom": 115, "magnetic_order": "antiferromagnetic", "kind_of_order_is_decided_in_this_method": false}, "notes_on_the_results": {"notes": ["The conductivity would be 28% higher without four-phonon scattering, and 1% lower in the relaxation-time approximation.", "Our own correction for the longest sound waves, which phono3py's mesh samples poorly, gives 12% of the conductivity.", "The grains' walls are taken to scatter every phonon. The conductivity in grains includes 0.48 W/(m K) of tunnelling, which was calculated again with the walls' scattering added to the modes' widths. The values by axis within one grain include tunnelling.", "Tunnelling isn't calculated again for the mean values without four-phonon scattering and with one isotope of each element, but is held at 0.48 W/(m K).", "By the fitted force constants, the lowest optical mode at Γ is 74 cm⁻¹, with 52% of its kinetic energy on F (20% on F2 and 18% on F3) and 48% on V (42% on V2); and the lowest mode of the waves that double the cell, at the zone-boundary point q = (0, 0, 1), is 19 cm⁻¹, moving the atoms mostly along a, with 55% of its kinetic energy on V (40% on V2 and 15% on V1), 32% on F (17% on F2 and 13% on F3) and 13% on O. Under 40 cm⁻¹ the fit can be off by tens of cm⁻¹, and can hide a weak instability. A mode can be low because its atoms are heavy, so these shares needn't show which atom is held most loosely.", "At 600 K its phonons are strongly damped. Heat then also shifts their frequencies, which is left out, and can change the value by a third or more.", "In its harmonic spectrum, by frozen waves, a mode at Γ or on the zone's boundary is too soft, beside the calculation's noise, to be sure of its frequency or that it's real.", "The remaining notes are on the crystal's structure and ground state.", "The magnetic order is undecided, since the lowest states are too close to rank with confidence.", "The gap depends on the order: in r²SCAN+U and on the same k-points, another state, with a net moment of 6.0 μB per formula unit, has a gap that is 0.14 eV narrower."]}, "run_times": {"this_property": ["Drawing of randomly displaced supercells: 3 s on 4 vCPUs (Intel Xeon).", "r²SCAN+U single point, 40 runs (spin-polarised): from 60 s (160 atoms, 2 k-points) to 18 min (200 atoms, 6 k-points) on 16 vCPUs, summing to 3.7 h.", "PBEsol+U single point, 2 runs (40 atoms, 18 k-points, spin-polarised): 28 to 34 s each on 4 vCPUs (Intel Xeon).", "PBEsol+U single point (40 atoms, 64 k-points, spin-polarised): 18 s on 16 vCPUs (AMD EPYC).", "PBEsol+U search for the lowest filling of the orbitals (40 atoms, 4 k-points, spin-polarised, light settings): 3.5 min on 4 vCPUs (Intel Xeon).", "PBEsol+U relaxation (40 atoms, 36 k-points, spin-polarised, 4 steps): 13 s on 16 vCPUs (AMD EPYC).", "PBEsol+U single point with band energies, 2 runs (40 atoms, 64 k-points, spin-polarised): 46 s (bands at 73 k-points) and 46 s (bands at 19 k-points) on 16 vCPUs.", "PBEsol+U DFPT permittivity and Born charges with their ground state (40 atoms, 48 k-points, further k-points of its own for the field's response, spin-polarised): 1.8 min on 16 vCPUs (AMD EPYC).", "phono3py and FourPhonon, phonon Boltzmann transport with three-phonon scattering and randomly sampled four-phonon processes, after a fit of force constants to given forces (20 atoms, 378 three-phonon q-points): 3.7 min on 16 vCPUs (AMD EPYC).", "Together these used 61 vCPU-hours."]}}